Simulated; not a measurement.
{"formula": "La4Mg7Ge6", "space_group": "C2/m", "property": "surface energy and work function", "of": {"face": "(0 1 0)", "termination": "La4Mg7Ge6, with La4Mg7Ge6 at 2.23 Å beneath it as cut"}, "method": {"name": "r²SCAN on a slab", "program": "dft", "known_error": "In our r²SCAN tests on four faces of Fe and Ni, work functions were 0.25 to 1.0 eV too low, and Fe's mean surface energy matched measurement; other magnets' are untested."}, "notes": ["The slab was started in the crystal's magnetic order, and no other was tried at the face.", "The surface stress is rough: in our test on one face of a metal, it went from 0.8 to 1.9 N/m with the mesh and the thickness.", "The slab is bare and stoichiometric. A learned potential (PET-OMat) chose its cut and starting positions, from which r²SCAN relaxed it. A reconstruction may have been missed, and no other thickness was tried."], "caution": "The crystal's structure or ground state is in some doubt; see the notes after the results.", "structure": {"cell": {"a": 16.903, "b": 4.467, "c": 12.682, "beta": 122.14}, "sites": [["La", "4i", 0.1304, 0, 0.3408], ["La", "4i", 0.2334, 0, 0.1101], ["Mg", "2a", 0, 0, 0], ["Mg", "4i", 0.1877, 0, 0.6559], ["Mg", "4i", 0.4412, 0, 0.1063], ["Mg", "4i", 0.4615, 0, 0.3627], ["Ge", "4i", 0.1043, 0, 0.8074], ["Ge", "4i", 0.352, 0, 0.4713], ["Ge", "4i", 0.3798, 0, 0.8504]], "relaxed_in": "r²SCAN", "starting_structure": "a measured one from the Crystallography Open Database", "slab": {"atoms": 85, "thickness_A": 11.2, "surface_cell": {"a": 12.68, "b": 14.78, "gamma": 75.5}}}, "values": {"surface_energy_J_per_m2": 1.06, "work_function_eV": 3.55, "tensile_surface_stress_averaged_over_directions_N_per_m": 1.1, "outer_atoms_move_out_from_slab_middle_A": {"Ge": {"least": -0.16, "greatest": 0.25}, "Mg": {"least": 0.03, "greatest": 0.19}, "La": {"least": -0.15, "greatest": 0.02}}}, "ground_state": {"method": "r²SCAN", "program": "dft", "energy_above_hull_meV_per_atom": 0, "magnetic_order": "ferromagnetic", "kind_of_order_is_decided_in_this_method": false}, "notes_on_the_results": {"notes": ["The cut breaks 8.8 La–Ge (3.15 to 3.25 Å), 8.8 La–Mg (3.37 to 3.75 Å), 8.8 Mg–Ge (2.62 to 2.93 Å), 4.4 Mg–Mg (3.04 to 3.28 Å) and 1.1 La–La (3.84 Å) bonds per nm², for the two new faces together.", "The remaining notes are on the crystal's structure and ground state.", "The magnetic order is undecided, since a rougher run with opposed spins, which are slight within the atomic spheres, ended near or below parallel spins and wasn't followed up. DFT often gives a metal weak moments that the real one lacks, so this one's may not be real."]}, "run_times": {"this_property": ["The learned potential PET-OMat, first guess at the structure, which DFT may not use (17 atoms): 7 s on 4 vCPUs (Intel Xeon).", "The learned potential PET-OMat, screening and relaxations of candidate slabs, 3 runs (at most 96 atoms): from 41 s (1 face) to 3.4 min (15 faces) on 16 vCPUs, summing to 4.7 min.", "r²SCAN relaxation in a fixed cell, 2 runs (34 atoms, spin-polarised, cell with vacuum, 5 steps): 8 s (27 k-points) and 10 s (25 k-points) on one H100 GPU.", "r²SCAN relaxation in a fixed cell, 5 runs (spin-polarised, cell with vacuum): from 2.6 min (34 atoms, 25 k-points, 5 steps) to 9.9 min (68 atoms, 15 k-points, 5 steps) on 16 vCPUs, summing to 27 min.", "r²SCAN single point (34 atoms, 65 k-points, spin-polarised, cell with vacuum): 8 s on one H100 GPU.", "r²SCAN single point, 9 runs (spin-polarised): from 2.5 min (17 atoms, 91 k-points, cell with vacuum) to 15 min (85 atoms, 20 k-points, cell with vacuum) on 16 vCPUs, summing to 60 min.", "Together these used 25 vCPU-hours and 26 s of an H100.", "These runs were for 5 cuts of its faces together."]}}